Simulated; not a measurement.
{"formula": "La2HfN2S2", "space_group": "I4/mmm", "property": "relaxed structure and formation energy", "method": {"name": "r²SCAN", "program": "dft", "known_error": "On compounds other than oxides and halides in our tests, it missed measured formation enthalpies by 0.06 eV per atom and volumes by 1.6% on average. Its competing phases and elements may have used any of our builds. Put on one zero, their energies agreed within 0.13 meV per atom in nine of ten, but about one magnetic run in fifty ended in another state."}, "notes": ["A learned potential took the relaxation's first steps, and DFT finished it. No distortion of lower symmetry was looked for, except any that an order of spins or orbitals brings, so the crystal may be unstable against one.", "The values with spin–orbit coupling rest on a further run, with no atom moved. All the others leave it out.", "The hull is built from a list of measured and predicted phases of these elements, in the same method. Most of those were relaxed by a learned potential and then loosely by DFT, which in a few left the potential's cell as it was.", "In our tests the cohesive energies of 22 transition metals missed by 0.4 eV per atom on average, and a compound carries its elements' errors in proportion.", "Our list of phases has no other structure of this formula, so none was compared.", "The gap in r²SCAN is typically 20 to 30% too narrow, by our tests.", "With spin–orbit coupling a gap in r²SCAN is usually too narrow, so it needn't be nearer the real one than the gap without."], "values": {"formation_energy_eV_per_atom": -2.179, "energy_above_hull_meV_per_atom": 12, "cohesive_energy_eV_per_atom": 6.42, "band_gap_eV": 1.16, "gap_is_direct": false, "least_direct_gap_eV": 1.23, "density_g_per_cm3": 6.86, "volume_Å3_per_atom": 18.97, "magnetic_order": "none", "formation_energy_with_spin_orbit_eV_per_atom": -2.18, "band_gap_with_spin_orbit_eV": 1.01, "least_direct_gap_with_spin_orbit_eV": 1.08, "dimensions_of_bonding": 3, "is_polar": false, "nearest_neighbours_Å": {"Hf–N": 2.12, "Hf–S": 2.6, "La–N": 2.75}, "neighbours": {"La": "4 N at 2.75 Å and 5 S (1 at 3.01 and 4 at 3.12 Å)", "Hf": "4 N at 2.12 Å and 2 S at 2.60 Å [HfN₄S₂ octahedron]", "N": "2 Hf at 2.12 Å (180° apart) and 4 La at 2.75 Å", "S": "1 Hf at 2.60 Å and 5 La (1 at 3.01 and 4 at 3.12 Å)"}, "shortest_distances_of_other_pairs_Å": {"La–Hf": 3.48, "La–La": 3.5}, "lowest_mixture_of_other_formulas": [{"formula": "LaHf3N5", "space_group": "Cmcm", "share_of_atoms": 0.429, "formation_energy_eV_per_atom": -1.892, "structure_is_from": "our own calculations"}, {"formula": "La3NS3", "space_group": "Pnma", "share_of_atoms": 0.333, "formation_energy_eV_per_atom": -2.343, "structure_is_from": "the Materials Project"}, {"formula": "La2S3", "space_group": "Pnma", "share_of_atoms": 0.238, "formation_energy_eV_per_atom": -2.517, "structure_is_from": "the Materials Project"}], "energy_above_that_mixture_meV_per_atom": 12}, "structure": {"cell": {"a": 4.246, "c": 14.727}, "sites": [["La", "4e", 0, 0, 0.381], ["Hf", "2a", 0, 0, 0], ["N", "4c", 0, 0.5, 0], ["S", "4e", 0, 0, 0.1766]], "relaxed_in": "r²SCAN", "before_relaxation": {"source": "a calculated one from the Alexandria database", "space_group": "I4/mmm", "cell": {"a": 4.255, "c": 14.707}, "sites": [["La", "4e", 0, 0, 0.381], ["Hf", "2a", 0, 0, 0], ["N", "4c", 0, 0.5, 0], ["S", "4e", 0, 0, 0.177]]}}, "notes_on_the_results": {"notes": ["Through its 4 N and 5 S, La shares faces with 5 La and 4 Hf, edges with 4 La, and corners with 8 La and 1 Hf. Through its 4 N and 2 S, Hf shares faces with 8 La, and corners with 2 La and 4 Hf (Hf–N–Hf 180°).", "The formation energy is relative to double hcp La, hcp Hf, N₂ molecules and orthorhombic S₈.", "The relaxed crystal is itself among the listed phases, one from Alexandria.", "No moments survive from a start with parallel spins.", "The band gap is indirect, from Γ to the zone-boundary point k = (0, 0, 1). The least direct gap lies at Γ. Here k is in the reciprocal axes of the conventional cell."]}, "run_times": {"relaxation_and_ground_state": ["The learned potential PET-MAD, first guess at the structure, which DFT may not use (7 atoms): 12 s on 4 vCPUs (AMD EPYC).", "r²SCAN single point, 3 runs (7 atoms): from 7 s (64 k-points, spin-polarised) to 10 s (75 k-points) on 4 vCPUs (AMD EPYC), summing to 25 s.", "r²SCAN relaxation (7 atoms, 64 k-points, 5 steps): 11 s on 4 vCPUs (AMD EPYC).", "r²SCAN single point with band energies, 2 runs (7 atoms, 64 k-points): 11 s (bands at 54 k-points) and 12 s (bands at 6 k-points) on 4 vCPUs (AMD EPYC).", "r²SCAN+SOC single point with band energies (7 atoms, 75 k-points, bands at 6 k-points): 15 s on 4 vCPUs (AMD EPYC).", "r²SCAN+SOC single point with band energies (7 atoms, 75 k-points, with a search for the band edges over many further k-points): 11 s on 16 vCPUs (AMD EPYC).", "Together these used 8.7 vCPU-minutes."]}}